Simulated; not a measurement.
{"formula": "Sr2Rh4SnGe3", "space_group": "P-4m2", "property": "orbital make-up of the electronic states", "method": {"name": "r²SCAN, with Löwdin's projections of the states", "program": "our DFT code", "known_error": "In our tests on 61 crystals, our DFT code and VASP agreed within 0.05 eV on a centre and 1 point on a share nine times in ten, but another choice of orbitals often changes a share by 10 to 60% of itself, and typically moves a centre by 0.1 eV, or by 0.3 for an early metal's d and 0.7 for a metal's p."}, "notes": ["Our DFT code projects the states on free atoms' orbitals, made orthogonal by Löwdin's method, and our own script averages over energy, so counts and shares are approximate.", "A shell's centre is the mean energy of the middle 80% of its filled states, over all its element's atoms, and its marks are the means around their 10% and 90% points. Its count includes its share of the bonds, so a formally empty shell has one too.", "Energies are from the Fermi level, and states are counted down to −12 eV, or −17 for Sn 5s, Sn 5p, Ge 4s and Ge 4p. A shell may have gaps between its marks, so its centre is a mean and needn't be a level. Weight in a distant band can pull a mark far out, and the centre too.", "Densities of states are of both spins, and are converged to about 5%, except beside narrow peaks and in dips. Those at the Fermi level are averaged over about 0.1 eV, so beside a steep edge they take in its tail.", "The rest of the states lies in shells that aren't named, such as most elements' outer s, or in no orbital, as between the atoms. Most metals' empty p shells aren't projected on, so their neighbours' counts and shares take in part of that weight.", "The empty d shell of Sr is projected on for the shares, and not for the counts.", "The d shell of Sr is wide enough to take in part of the neighbours' states, so its weight at the Fermi level can be too high.", "These states are calculated without spin–orbit coupling, which would split Sn 5p."], "values": {"filled_shells": {"Rh 4d": {"electrons_per_atom": 8.5, "centre_eV": -2.68, "lower_mark_eV": -4.5, "upper_mark_eV": -1.3}, "Sn 5s": {"electrons_per_atom": 1.4, "centre_eV": -7.91, "lower_mark_eV": -10.3, "upper_mark_eV": -2.8}, "Sn 5p": {"electrons_per_atom": 2.7, "centre_eV": -3.41, "lower_mark_eV": -7.3, "upper_mark_eV": -0.6}, "Ge 4s": {"electrons_per_atom": 1.5, "centre_eV": -9.13, "lower_mark_eV": -10.2, "upper_mark_eV": -4.3}, "Ge 4p": {"electrons_per_atom": 2.9, "centre_eV": -3.44, "lower_mark_eV": -5.3, "upper_mark_eV": -0.8}}, "states_at_the_fermi_level_per_eV_per_atom": 0.46, "mean_states_per_eV_per_atom_in_ranges_from_the_fermi_level": {"−1.5 to 0 eV": 0.47, "−0.3 to 0 eV": 0.44, "0 to 0.3 eV": 0.55, "0 to 1.5 eV": 0.51}, "shares_at_the_fermi_level_percent": {"Rh 4d": 38, "Ge 4p": 25, "Sr 4d": 17, "Sn 5p": 10, "Ge 4s": 2, "Sn 5s": 1, "the rest": 6}, "states_at_the_fermi_level_per_eV_per_atom_of_its_element": {"Sr 4d": 0.38, "Rh 4d": 0.44, "Sn 5s": 0.046, "Sn 5p": 0.47, "Ge 4s": 0.035, "Ge 4p": 0.39}}, "structure": {"cell": {"a": 4.326, "c": 10.412}, "sites": [["Sr", "2g", 0, 0.5, 0.2437], ["Rh", "1a", 0, 0, 0], ["Rh", "1b", 0.5, 0.5, 0], ["Rh", "2g", 0, 0.5, 0.6389], ["Sn", "1c", 0.5, 0.5, 0.5], ["Ge", "1d", 0, 0, 0.5], ["Ge", "2g", 0, 0.5, 0.8805]], "relaxed_in": "r²SCAN", "starting_structure": "a calculated one from the Alexandria database"}, "ground_state": {"method": "r²SCAN", "program": "our DFT code", "energy_above_hull_meV_per_atom": 76, "magnetic_order": "none"}, "notes_on_the_results": {"notes": ["Within 1.5 eV of the Fermi level the density of states, per eV and atom and averaged over about 0.1 eV, is highest (0.78) at the lower end of that range. Within 1.5 eV of the Fermi level it is lowest (0.39) at the upper end of that range."]}, "run_times": {"this_property": ["Our DFT code, r²SCAN single point with density of states, 2 runs (10 atoms, 256 k-points, 1,575-point k-mesh for the density of states): 43 to 49 s each on 16 vCPUs (Intel Xeon).", "Of these, the runs added for the analysis of the shells (methods run: r²SCAN) used 11 vCPU-minutes.", "Of these, the runs added for the analysis of the Fermi level (methods run: r²SCAN) used 13 vCPU-minutes.", "A calculation may also rest on runs that weren't added for it."]}}